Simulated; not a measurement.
{"formula": "Hf2Au", "space_group": "I4/mmm", "property": "relaxed structure and ground state", "method": {"name": "AM05", "program": "VASP 6.6.1", "in_general": "The crystal is relaxed with density functional theory in VASP, a plane-wave PAW code, using AM05, a GGA functional, with spin. DFT starts from a learned potential's guess (PET-MAD or PET-OMat) where that lies near the starting structure, and from the starting structure too where the guess goes far. A few collinear magnetic orders are tried wherever a moment survives, and the relaxation keeps the starting symmetry unless such an order lowers it. All this is at 0 K, for perfectly ordered crystals, without zero-point energy, spin–orbit coupling, a Hubbard U or long-range dispersion forces. VASP gives the energies, forces and stresses, and our own optimiser moves the atoms and the cell, with the stress corrected for the finite cutoff."}, "structure": {"cell": {"a": 3.204, "c": 11.549}, "sites": [["Hf", "4e", 0, 0, 0.3382], ["Au", "2a", 0, 0, 0]], "relaxed_in": "AM05", "starting_structure": "a measured one from the Crystallography Open Database", "before_relaxation": {"space_group": "I4/mmm", "cell": {"a": 3.231, "c": 11.606}, "sites": [["Hf", "4e", 0, 0, 0.34], ["Au", "2a", 0, 0, 0]]}}, "values": {"volume_Å3_per_atom": 19.75, "density_g_per_cm3": 15.52, "formation_energy_eV_per_atom": -0.443, "band_gap_eV": 0.0, "magnetic_order": "none"}, "measured": ["Measured at an unlisted temperature: a = 3.231 Å and c = 11.606 Å (Transactions of the Metallurgical Society of AIME 224, 195, 1962; COD 1510176). The relaxed volume is 2.1% smaller. In the measured cell, the relaxed fractional coordinates put every atom within 0.03 Å of its measured place."], "notes_on_the_results": {"notes": ["Relaxed Hf₂Au: space group I4/mmm, 3 atoms in the primitive cell, 19.75 Å³ per atom, 15.52 g/cm³", "Neighbours: Hf has 4 Au at 2.94 Å and 9 Hf (4 at 3.05, 4 at 3.20 and 1 at 3.74 Å). Au has 8 Hf at 2.94 Å and 4 Au at 3.20 Å [cuboctahedron].", "Formation energy: −0.443 eV per atom, from hcp Hf (space group P6_3/mmc) and fcc Au (space group Fm-3m).", "Magnetism: no moments. No lower state came from starting with parallel spins.", "Band gap (AM05): none, so it is a metal. The density of states at the Fermi level, averaged over about 0.1 eV, is 0.37 per eV per atom."]}, "run_times": {"this_calculation": ["VASP, AM05 single point, 3 runs (3 atoms, light settings): from 14 s (400 k-points) to 20 s (400 k-points, spin-polarised) on 16 vCPUs, summing to 49 s.", "The learned potential PET-OMat, finite-difference Hessian to precondition DFT's relaxation, 2 runs (3 atoms): 10 to 13 s each on 4 vCPUs (Intel Xeon).", "VASP, AM05 relaxation, 2 runs (3 atoms, 3 steps): 26 s (400 k-points) and 78 s (1,944 k-points) on 16 vCPUs.", "VASP, AM05 single point with band energies (3 atoms, 800 k-points, bands at 172 k-points): 31 s on 16 vCPUs (Intel Xeon).", "Together these used 51 vCPU-minutes."]}}